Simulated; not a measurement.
{"formula": "In7Sn2", "space_group": "P-31m", "property": "Mössbauer parameters", "of": {"nucleus": "119Sn"}, "method": {"name": "r²SCAN", "program": "dft", "known_error": "In our tests its isomer shifts missed 27 measured ones by 0.12 mm/s on average, and its splittings were typically a quarter off, and too large for tin(II)."}, "notes": ["The parameters are for atoms at rest. Velocities are for the γ ray of 23.87 keV. The splitting has the sign of eQVzz, for the excited level's tabulated quadrupole moment Q of −132 mb (Stone, IAEA, INDC(NDS)-0833, 2021).", "The isomer shift is against CaSnO₃ or SnO₂, from the density at the nucleus by a straight line that is fitted to the measured shifts of 27 sites. How well it ranks similar crystals hasn't been tested.", "Spin–orbit coupling is left out, which can move the gradients at and beside In and Sn. In our tests it moved some heavy elements' by next to nothing, and Bi's in Bi₂Se₃ by over half.", "The remaining notes are on the crystal's structure and ground state.", "r²SCAN puts grey tin, the reference for Sn, about 0.1 eV per atom too far below white tin, the metal (against the real difference in Mehl et al., arXiv:2010.07168). So a metal's formation energy can be about 0.1 eV too high for each Sn atom, as our fit to measured intermetallics also finds, with a wide scatter. That changes its energy above the hull only where elemental Sn is a competing phase."], "caution": "Some of these results are doubtful; see the notes after them.", "structure": {"cell": {"a": 5.811, "c": 8.183}, "sites": [["In", "1a", 0, 0, 0], ["In", "6k", 0.3339, 0, 0.3345], ["Sn", "2c", "1/3", "2/3", 0]], "relaxed_in": "r²SCAN", "starting_structure": "a calculated one from the Alexandria database"}, "values": {"sites": {"Sn": {"isomer_shift_mm_per_s": 2.9, "quadrupole_splitting_mm_per_s": 0.1}}}, "ground_state": {"method": "r²SCAN", "program": "dft", "energy_above_hull_meV_per_atom": 54, "magnetic_order": "none"}, "notes_on_the_results": {"notes": ["At Sn, a coarser mesh of k-points changes the quadrupole splitting by 0.04 mm/s.", "So its gradient, in 10²¹ V/m², isn't given as a value: Vzz = −1.22 along c and η = 0.", "By Löwdin's projections, Sn's valence shell holds 1.62 s and 2.24 p electrons, of which the p orbital along the axis of Vzz holds 0.76 electrons, and the two across it 0.74 each on average. These counts move charge from anions to cations, so they compare only between sites with like neighbours, and to about 0.03 electron. In our tests an imbalance of under 0.2 electron followed the gradient poorly. In a few test crystals an s electron was worth about +3.6 mm/s of shift, and a p electron −0.4."]}, "run_times": {"this_property": ["r²SCAN single point with electric field gradients, 2 runs (9 atoms): 9 s (968 k-points) and 17 s (1,536 k-points) on 16 vCPUs (AMD EPYC).", "r²SCAN single point (9 atoms, 384 k-points): 11 s on 4 vCPUs (AMD EPYC).", "Together these used 7.7 vCPU-minutes."]}}